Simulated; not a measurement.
{"material": "amorphous Hf₀.₅Sr₀.₅O₁.₀₉N₀.₂₇ on 4H-SiC", "family": "amorphous insulators on GaN and silicon carbide", "design": {"channel": "4H-SiC", "host": "Sr", "guest": "Hf", "share": 0.5, "nitrogen": 0.2}, "what": "one periodic stack of amorphous Hf₀.₅Sr₀.₅O₁.₀₉N₀.₂₇ and 4H-SiC(0001), with two interfaces", "formula": "Hf21Sr21C120H24N14O54Si120", "method": "Quenched from the melt with the learned potential PET-MAD, and partly relaxed in r²SCAN with the channel's inner planes held. The barriers use this stack's line-up, HSE06 edges for the channel, and dielectric-dependent PBE0 edges for the vibrating glass. The channel is two mirrored halves, whose backs are capped with hydrogen and face each other across a gap.", "check_against_measurements": {"summary": "Barriers for holes were compared with 18 photoemission values from three groups, mostly of simple oxides on GaN. A change of insulator within one group's values was 0.63 eV off, against 1.03 eV for predicting no change, but among the metal oxides alone it was hardly better than predicting no change. Barriers for electrons failed the same check (1.6 eV off, no better than no change), and oxynitrides, the interface's own dipole and the other properties are unchecked.", "properties": {"barrier for holes": {"bar": "missed, with an error in a change of 0.63 eV, where 0.5 was allowed and predicting no change gives 1.03", "least_change_taken_as_resolved": "0.65 eV"}}, "failed": {"barrier for electrons": "an error in a change of 1.63 eV, against a bar of 0.50 and 1.60 for predicting no change"}}, "known_limit": "Against 12 measured cases on GaN and SiC, ten of this method's conduction edges were within about 0.8 eV, as often high as low. MgO's was about 3 eV too low, and that of an oxide of Al and Ti 1.5 eV too high. So a change in the barrier for electrons between insulators was no better than predicting none.", "caveats": ["By our own rule, a cell is partly crystallised if its cations' strongest Bragg peak is over half a perfect crystal's. Glassy ones have 0.15 to 0.4 of it, and some lie between.", "The hybrid's gaps of these glasses can miss those of real films by about 2 eV either way. Silica's is 9.9 eV against a measured 8.9 (Afanas'ev and Stesmans, 2000), and MgO's barriers on GaN are 2.3 eV for holes and 0.1 for electrons, against a measured 1.2 and 2.8 (Supardan and colleagues, 2019)."], "against_photoemission": "This very pair wasn't compared. In the check's Al₂Hf₂O₇ on 4H-SiC, the insulator's conduction edge over the channel's valence edge is 0.24 eV below one group's measured value, and the barrier for holes is 1.01 eV above one group's measured value. In the check's HfO₂ on 4H-SiC, the insulator's conduction edge over the channel's valence edge is 0.23 eV above one group's measured value, and the barrier for holes is 0.57 eV above one group's measured value. Nitrogen moves the valence edge, and this design may miss by another amount.", "quench_ps": 13.8, "partly_crystallised": false, "strongest_bragg_peak_of_the_cations": 0.218, "barriers_ev": {"electrons": -0.758, "holes": 1.782}, "r2scan_gap_at_one_k_point_ev": 0.906, "largest_force_left_ev_angstrom": 0.363, "structure_from_learned_potential": {"lattice_angstrom": [[9.228, 5.328, 0.0], [-9.228, 5.328, 0.0], [0.0, 0.0, 47.696]], "sites_fractional": [["Si", 0.0023, 0.5057, 0.5761], ["Si", 0.1674, 0.8425, 0.5761], ["Si", 0.9987, 0.0067, 0.5782], ["Si", 0.1643, 0.3372, 0.5752], ["Si", 0.3349, 0.6683, 0.5629], ["Si", 0.3285, 0.1707, 0.5768], ["Si", 0.5011, 0.5029, 0.5759], ["Si", 0.669, 0.8372, 0.5745], ["Si", 0.4944, 0.9968, 0.5747], ["Si", 0.6643, 0.3336, 0.5771], ["Si", 0.8298, 0.6698, 0.5772], ["Si", 0.8293, 0.1695, 0.5742], ["C", 0.1681, 0.6723, 0.5614], ["C", 0.3318, 0.0041, 0.5615], ["C", 0.1625, 0.17, 0.5618], ["C", 0.3333, 0.4996, 0.561], ["C", 0.5029, 0.8353, 0.56], ["C", 0.4995, 0.3364, 0.5626], ["C", 0.6661, 0.669, 0.5617], ["C", 0.8333, 0.0035, 0.5618], ["C", 0.662, 0.1667, 0.5616], ["C", 0.8334, 0.5037, 0.5634], ["C", 0.9973, 0.8369, 0.5635], ["C", 0.9988, 0.338, 0.5618], ["Si", 0.1653, 0.6677, 0.521], ["Si", 0.3329, 0.0017, 0.5223], ["Si", 0.1651, 0.1663, 0.5226], ["Si", 0.3334, 0.498, 0.5208], ["Si", 0.5021, 0.8351, 0.5204], ["Si", 0.5003, 0.3336, 0.5228], ["Si", 0.6675, 0.6668, 0.5222], ["Si", 0.8343, 0.0007, 0.5222], ["Si", 0.6654, 0.1672, 0.5222], ["Si", 0.8327, 0.5003, 0.523], ["Si", 0.9994, 0.8348, 0.5231], ["Si", 0.9991, 0.3334, 0.5222], ["C", 0.1667, 0.5, 0.5087], ["C", 0.3333, 0.8333, 0.5087], ["C", 0.1667, 1.0, 0.5087], ["C", 0.3333, 0.3333, 0.5087], ["C", 0.5, 0.6667, 0.5087], ["C", 0.5, 0.1667, 0.5087], ["C", 0.6667, 0.5, 0.5087], ["C", 0.8333, 0.8333, 0.5087], ["C", 0.6667, 1.0, 0.5087], ["C", 0.8333, 0.3333, 0.5087], ["C", 0.0, 0.6667, 0.5087], ["C", 0.0, 0.1667, 0.5087], ["Si", 0.1667, 0.5, 0.469], ["Si", 0.3333, 0.8333, 0.469], ["Si", 0.1667, 1.0, 0.469], ["Si", 0.3333, 0.3333, 0.469], ["Si", 0.5, 0.6667, 0.469], ["Si", 0.5, 0.1667, 0.469], ["Si", 0.6667, 0.5, 0.469], ["Si", 0.8333, 0.8333, 0.469], ["Si", 0.6667, 1.0, 0.469], ["Si", 0.8333, 0.3333, 0.469], ["Si", 0.0, 0.6667, 0.469], ["Si", 0.0, 0.1667, 0.469], ["C", 0.1667, 0.6667, 0.4558], ["C", 0.3333, 0.0, 0.4558], ["C", 0.1667, 0.1667, 0.4558], ["C", 0.3333, 0.5, 0.4558], ["C", 0.5, 0.8333, 0.4558], ["C", 0.5, 0.3333, 0.4558], ["C", 0.6667, 0.6667, 0.4558], ["C", 0.8333, 0.0, 0.4558], ["C", 0.6667, 0.1667, 0.4558], ["C", 0.8333, 0.5, 0.4558], ["C", 0.0, 0.8333, 0.4558], ["C", 0.0, 0.3333, 0.4558], ["Si", 0.1667, 0.6667, 0.4162], ["Si", 0.3333, 0.0, 0.4162], ["Si", 0.1667, 0.1667, 0.4162], ["Si", 0.3333, 0.5, 0.4162], ["Si", 0.5, 0.8333, 0.4162], ["Si", 0.5, 0.3333, 0.4162], ["Si", 0.6667, 0.6667, 0.4162], ["Si", 0.8333, 0.0, 0.4162], ["Si", 0.6667, 0.1667, 0.4162], ["Si", 0.8333, 0.5, 0.4162], ["Si", 0.0, 0.8333, 0.4162], ["Si", 0.0, 0.3333, 0.4162], ["C", 1.0, 0.5, 0.4031], ["C", 0.1667, 0.8333, 0.4031], ["C", 0.0, 0.0, 0.4031], ["C", 0.1667, 0.3333, 0.4031], ["C", 0.3333, 0.6667, 0.4031], ["C", 0.3333, 0.1667, 0.4031], ["C", 0.5, 0.5, 0.4031], ["C", 0.6667, 0.8333, 0.4031], ["C", 0.5, 1.0, 0.4031], ["C", 0.6667, 0.3333, 0.4031], ["C", 0.8333, 0.6667, 0.4031], ["C", 0.8333, 0.1667, 0.4031], ["Si", 1.0, 0.5, 0.3634], ["Si", 0.1667, 0.8333, 0.3634], ["Si", 0.0, 0.0, 0.3634], ["Si", 0.1667, 0.3333, 0.3634], ["Si", 0.3333, 0.6667, 0.3634], ["Si", 0.3333, 0.1667, 0.3634], ["Si", 0.5, 0.5, 0.3634], ["Si", 0.6667, 0.8333, 0.3634], ["Si", 0.5, 1.0, 0.3634], ["Si", 0.6667, 0.3333, 0.3634], ["Si", 0.8333, 0.6667, 0.3634], ["Si", 0.8333, 0.1667, 0.3634], ["C", 0.1667, 0.6667, 0.3502], ["C", 0.3333, 0.0, 0.3502], ["C", 0.1667, 0.1667, 0.3502], ["C", 0.3333, 0.5, 0.3502], ["C", 0.5, 0.8333, 0.3502], ["C", 0.5, 0.3333, 0.3502], ["C", 0.6667, 0.6667, 0.3502], ["C", 0.8333, 0.0, 0.3502], ["C", 0.6667, 0.1667, 0.3502], ["C", 0.8333, 0.5, 0.3502], ["C", 0.0, 0.8333, 0.3502], ["C", 0.0, 0.3333, 0.3502], ["H", 0.1667, 0.6667, 0.3277], ["H", 0.3333, 0.0, 0.3277], ["H", 0.1667, 0.1667, 0.3277], ["H", 0.3333, 0.5, 0.3277], ["H", 0.5, 0.8333, 0.3277], ["H", 0.5, 0.3333, 0.3277], ["H", 0.6667, 0.6667, 0.3277], ["H", 0.8333, 0.0, 0.3277], ["H", 0.6667, 0.1667, 0.3277], ["H", 0.8333, 0.5, 0.3277], ["H", 0.0, 0.8333, 0.3277], ["H", 0.0, 0.3333, 0.3277], ["Si", 0.9998, 0.502, 0.9991], ["Si", 0.1678, 0.837, 0.0016], ["Si", 0.0054, 0.0061, 0.9986], ["Si", 0.1677, 0.3345, 0.0009], ["Si", 0.336, 0.6704, 0.9998], ["Si", 0.335, 0.1685, 0.0038], ["Si", 0.5023, 0.501, 0.9998], ["Si", 0.674, 0.8393, 0.9954], ["Si", 0.4996, 0.0015, 0.9999], ["Si", 0.6639, 0.3324, 0.0007], ["Si", 0.8336, 0.6673, 0.9996], ["Si", 0.8363, 0.1684, 0.9991], ["C", 0.1676, 0.6683, 0.0128], ["C", 0.3343, 0.0007, 0.0145], ["C", 0.1689, 0.1702, 0.0144], ["C", 0.3355, 0.5032, 0.0126], ["C", 0.5027, 0.8357, 0.0118], ["C", 0.501, 0.3362, 0.0145], ["C", 0.6673, 0.6684, 0.0121], ["C", 0.8371, 0.0028, 0.0125], ["C", 0.6666, 0.1667, 0.0129], ["C", 0.8336, 0.4999, 0.0131], ["C", 0.0005, 0.8351, 0.0129], ["C", 0.0024, 0.3375, 0.0128], ["Si", 0.1667, 0.6666, 0.0527], ["Si", 0.3336, 0.9996, 0.0536], ["Si", 0.1661, 0.167, 0.0533], ["Si", 0.3341, 0.5009, 0.0527], ["Si", 0.5012, 0.8339, 0.0519], ["Si", 0.5007, 0.3346, 0.0535], ["Si", 0.6669, 0.6676, 0.0519], ["Si", 0.8336, 0.9999, 0.0519], ["Si", 0.6667, 0.1662, 0.0525], ["Si", 0.8335, 0.4999, 0.0526], ["Si", 0.9994, 0.8337, 0.0525], ["Si", 0.0001, 0.3338, 0.0525], ["C", 0.1667, 0.5, 0.0659], ["C", 0.3333, 0.8333, 0.0659], ["C", 0.1667, 1.0, 0.0659], ["C", 0.3333, 0.3333, 0.0659], ["C", 0.5, 0.6667, 0.0659], ["C", 0.5, 0.1667, 0.0659], ["C", 0.6667, 0.5, 0.0659], ["C", 0.8333, 0.8333, 0.0659], ["C", 0.6667, 1.0, 0.0659], ["C", 0.8333, 0.3333, 0.0659], ["C", 0.0, 0.6667, 0.0659], ["C", 0.0, 0.1667, 0.0659], ["Si", 0.1667, 0.5, 0.1056], ["Si", 0.3333, 0.8333, 0.1056], ["Si", 0.1667, 1.0, 0.1056], ["Si", 0.3333, 0.3333, 0.1056], ["Si", 0.5, 0.6667, 0.1056], ["Si", 0.5, 0.1667, 0.1056], ["Si", 0.6667, 0.5, 0.1056], ["Si", 0.8333, 0.8333, 0.1056], ["Si", 0.6667, 1.0, 0.1056], ["Si", 0.8333, 0.3333, 0.1056], ["Si", 0.0, 0.6667, 0.1056], ["Si", 0.0, 0.1667, 0.1056], ["C", 0.1667, 0.6667, 0.1188], ["C", 0.3333, 0.0, 0.1188], ["C", 0.1667, 0.1667, 0.1188], ["C", 0.3333, 0.5, 0.1188], ["C", 0.5, 0.8333, 0.1188], ["C", 0.5, 0.3333, 0.1188], ["C", 0.6667, 0.6667, 0.1188], ["C", 0.8333, 0.0, 0.1188], ["C", 0.6667, 0.1667, 0.1188], ["C", 0.8333, 0.5, 0.1188], ["C", 0.0, 0.8333, 0.1188], ["C", 0.0, 0.3333, 0.1188], ["Si", 0.1667, 0.6667, 0.1584], ["Si", 0.3333, 0.0, 0.1584], ["Si", 0.1667, 0.1667, 0.1584], ["Si", 0.3333, 0.5, 0.1584], ["Si", 0.5, 0.8333, 0.1584], ["Si", 0.5, 0.3333, 0.1584], ["Si", 0.6667, 0.6667, 0.1584], ["Si", 0.8333, 0.0, 0.1584], ["Si", 0.6667, 0.1667, 0.1584], ["Si", 0.8333, 0.5, 0.1584], ["Si", 0.0, 0.8333, 0.1584], ["Si", 0.0, 0.3333, 0.1584], ["C", 1.0, 0.5, 0.1715], ["C", 0.1667, 0.8333, 0.1715], ["C", 0.0, 0.0, 0.1715], ["C", 0.1667, 0.3333, 0.1715], ["C", 0.3333, 0.6667, 0.1715], ["C", 0.3333, 0.1667, 0.1715], ["C", 0.5, 0.5, 0.1715], ["C", 0.6667, 0.8333, 0.1715], ["C", 0.5, 1.0, 0.1715], ["C", 0.6667, 0.3333, 0.1715], ["C", 0.8333, 0.6667, 0.1715], ["C", 0.8333, 0.1667, 0.1715], ["Si", 1.0, 0.5, 0.2112], ["Si", 0.1667, 0.8333, 0.2112], ["Si", 0.0, 0.0, 0.2112], ["Si", 0.1667, 0.3333, 0.2112], ["Si", 0.3333, 0.6667, 0.2112], ["Si", 0.3333, 0.1667, 0.2112], ["Si", 0.5, 0.5, 0.2112], ["Si", 0.6667, 0.8333, 0.2112], ["Si", 0.5, 1.0, 0.2112], ["Si", 0.6667, 0.3333, 0.2112], ["Si", 0.8333, 0.6667, 0.2112], ["Si", 0.8333, 0.1667, 0.2112], ["C", 0.1667, 0.6667, 0.2244], ["C", 0.3333, 0.0, 0.2244], ["C", 0.1667, 0.1667, 0.2244], ["C", 0.3333, 0.5, 0.2244], ["C", 0.5, 0.8333, 0.2244], ["C", 0.5, 0.3333, 0.2244], ["C", 0.6667, 0.6667, 0.2244], ["C", 0.8333, 0.0, 0.2244], ["C", 0.6667, 0.1667, 0.2244], ["C", 0.8333, 0.5, 0.2244], ["C", 0.0, 0.8333, 0.2244], ["C", 0.0, 0.3333, 0.2244], ["H", 0.1667, 0.6667, 0.2468], ["H", 0.3333, 0.0, 0.2468], ["H", 0.1667, 0.1667, 0.2468], ["H", 0.3333, 0.5, 0.2468], ["H", 0.5, 0.8333, 0.2468], ["H", 0.5, 0.3333, 0.2468], ["H", 0.6667, 0.6667, 0.2468], ["H", 0.8333, 0.0, 0.2468], ["H", 0.6667, 0.1667, 0.2468], ["H", 0.8333, 0.5, 0.2468], ["H", 0.0, 0.8333, 0.2468], ["H", 0.0, 0.3333, 0.2468], ["O", 0.6675, 0.5873, 0.6728], ["N", 0.7702, 0.2231, 0.8477], ["Hf", 0.8693, 0.1054, 0.8579], ["Hf", 0.7627, 0.7755, 0.7026], ["O", 0.6079, 0.8509, 0.7825], ["Hf", 0.7121, 0.4632, 0.76], ["O", 0.1763, 0.3315, 0.9661], ["Sr", 0.8721, 0.0609, 0.7738], ["O", 0.315, 0.4065, 0.8467], ["O", 0.1289, 0.5107, 0.8415], ["Sr", 0.0065, 0.8236, 0.6434], ["Sr", 0.3052, 0.0027, 0.6987], ["O", 0.2415, 0.5229, 0.7851], ["O", 0.8241, 0.172, 0.6082], ["O", 0.2341, 0.8489, 0.8484], ["O", 0.9, 0.8585, 0.7919], ["O", 0.6705, 0.8432, 0.6088], ["N", 0.3122, 0.1729, 0.6115], ["O", 0.8115, 0.6741, 0.612], ["Hf", 0.239, 0.237, 0.8792], ["O", 0.149, 0.6702, 0.7516], ["N", 0.7812, 0.9483, 0.8916], ["O", 0.3246, 0.6684, 0.9642], ["O", 0.7565, 0.6364, 0.7382], ["O", 0.1167, 0.3526, 0.733], ["Hf", 0.5268, 0.8593, 0.678], ["O", 0.815, 0.5929, 0.9078], ["Hf", 0.0386, 0.453, 0.755], ["Hf", 0.6509, 0.7805, 0.867], ["Sr", 0.1773, 0.7009, 0.8044], ["O", 0.0332, 0.0203, 0.9656], ["O", 0.3425, 0.1686, 0.9692], ["N", 0.7398, 0.8606, 0.6657], ["Hf", 0.6963, 0.7545, 0.8038], ["O", 0.5124, 0.3221, 0.7445], ["O", 0.8272, 0.9697, 0.7257], ["O", 0.6622, 0.0681, 0.6617], ["Hf", 0.8292, 0.0399, 0.6391], ["Sr", 0.6355, 0.2902, 0.8824], ["O", 0.3989, 0.2012, 0.8562], ["O", 0.5237, 0.7086, 0.7111], ["Sr", 0.0142, 0.8017, 0.7483], ["Sr", 0.3796, 0.4639, 0.754], ["O", 0.4545, 0.6671, 0.6536], ["Hf", 0.4883, 0.3878, 0.8197], ["Hf", 0.3223, 0.316, 0.9429], ["O", 0.1772, 0.3591, 0.6093], ["N", 0.9555, 0.3174, 0.7911], ["Hf", 0.8077, 0.4767, 0.9421], ["Sr", 0.008, 0.6471, 0.8759], ["Hf", 0.1485, 0.3645, 0.8144], ["Sr", 0.6723, 0.0421, 0.9321], ["Sr", 0.7756, 0.1612, 0.7066], ["Sr", 0.0081, 0.308, 0.9287], ["Sr", 0.5081, 0.6671, 0.9325], ["Hf", 0.1685, 0.2009, 0.6336], ["Hf", 0.8174, 0.3572, 0.8129], ["O", 0.1664, 0.8323, 0.6097], ["Sr", 0.8635, 0.3581, 0.6395], ["N", 0.3143, 0.4212, 0.9073], ["Hf", 0.3768, 0.157, 0.7703], ["O", 0.2762, 0.1922, 0.672], ["O", 0.0601, 0.2613, 0.8793], ["N", 0.6811, 0.8445, 0.9608], ["Sr", 0.4161, 0.4692, 0.6824], ["O", 0.0266, 0.5253, 0.6097], ["O", 0.4778, 0.9581, 0.6074], ["N", 0.9921, 0.0207, 0.6147], ["N", 0.0016, 0.5164, 0.962], ["O", 0.3414, 0.9699, 0.7886], ["O", 0.0217, 0.1522, 0.8262], ["Hf", 0.6412, 0.6779, 0.6364], ["O", 0.2182, 0.0604, 0.743], ["O", 0.8342, 0.3894, 0.7398], ["O", 0.4662, 0.0453, 0.9055], ["O", 0.3416, 0.8521, 0.6665], ["O", 0.8446, 0.1834, 0.9658], ["O", 0.4449, 0.7106, 0.8792], ["O", 0.1834, 0.8456, 0.9663], ["O", 0.4858, 0.48, 0.9649], ["O", 0.5812, 0.5415, 0.788], ["O", 0.117, 0.0154, 0.8704], ["Sr", 0.1265, 0.0044, 0.8199], ["O", 0.482, 0.0056, 0.9652], ["Hf", 0.2597, 0.5259, 0.8763], ["Sr", 0.475, 0.1254, 0.6371], ["N", 0.9883, 0.1962, 0.6621], ["O", 0.7964, 0.3199, 0.9172], ["O", 0.8902, 0.5516, 0.7913], ["O", 0.8345, 0.6572, 0.9655], ["O", 0.1875, 0.8427, 0.9131], ["Sr", 0.2865, 0.704, 0.6248], ["Hf", 0.3333, 0.0217, 0.9404], ["Hf", 0.1702, 0.6756, 0.9422], ["O", 0.1433, 0.5676, 0.9052], ["O", 0.9822, 0.8468, 0.6981], ["O", 0.5017, 0.5218, 0.6097], ["N", 0.293, 0.1542, 0.9141], ["N", 0.6049, 0.2953, 0.801], ["Hf", 0.2897, 0.9905, 0.8792], ["O", 0.6405, 0.6134, 0.8411], ["Sr", 0.0712, 0.1251, 0.7047], ["O", 0.5185, 0.982, 0.713], ["Sr", 0.8943, 0.8556, 0.932], ["Sr", 0.5423, 0.0078, 0.8199], ["Sr", 0.4293, 0.8073, 0.7475], ["N", 0.3075, 0.2696, 0.7955], ["N", 0.7145, 0.9108, 0.8347], ["O", 0.6511, 0.3357, 0.9667], ["O", 0.6665, 0.3265, 0.611]]}, "structure_after_r2scan": {"lattice_angstrom": [[9.228, 5.328, 0.0], [-9.228, 5.328, 0.0], [0.0, 0.0, 47.696]], "sites_fractional": [["Si", 0.0019, 0.5037, 0.5761], ["Si", 0.167, 0.8401, 0.5755], ["Si", 0.9977, 0.0023, 0.5777], ["Si", 0.1624, 0.3333, 0.5752], ["Si", 0.3337, 0.6658, 0.5638], ["Si", 0.3288, 0.168, 0.5762], ["Si", 0.4993, 0.5, 0.5752], ["Si", 0.6678, 0.8339, 0.5746], ["Si", 0.4938, 0.9952, 0.5745], ["Si", 0.6645, 0.3312, 0.5769], ["Si", 0.828, 0.666, 0.5769], ["Si", 0.828, 0.1654, 0.5745], ["C", 0.1672, 0.67, 0.5613], ["C", 0.3315, 0.002, 0.5612], ["C", 0.1621, 0.1673, 0.5618], ["C", 0.3312, 0.4971, 0.561], ["C", 0.5017, 0.8328, 0.5603], ["C", 0.4995, 0.3344, 0.5625], ["C", 0.6649, 0.6667, 0.5616], ["C", 0.8322, 0.0005, 0.5619], ["C", 0.6621, 0.1645, 0.5617], ["C", 0.8328, 0.5013, 0.5633], ["C", 0.9964, 0.8336, 0.5633], ["C", 0.9972, 0.3349, 0.5622], ["Si", 0.1655, 0.6674, 0.5209], ["Si", 0.3329, 0.0014, 0.5222], ["Si", 0.1648, 0.1658, 0.5225], ["Si", 0.333, 0.4978, 0.5208], ["Si", 0.5017, 0.8344, 0.5205], ["Si", 0.5005, 0.3333, 0.5227], ["Si", 0.6673, 0.6665, 0.5222], ["Si", 0.834, 1.0, 0.5223], ["Si", 0.6654, 0.1668, 0.5223], ["Si", 0.8326, 0.4998, 0.523], ["Si", 0.9992, 0.8342, 0.523], ["Si", 0.9987, 0.3327, 0.5224], ["C", 0.1667, 0.5, 0.5087], ["C", 0.3333, 0.8333, 0.5087], ["C", 0.1667, 1.0, 0.5087], ["C", 0.3333, 0.3333, 0.5087], ["C", 0.5, 0.6667, 0.5087], ["C", 0.5, 0.1667, 0.5087], ["C", 0.6667, 0.5, 0.5087], ["C", 0.8333, 0.8333, 0.5087], ["C", 0.6667, 1.0, 0.5087], ["C", 0.8333, 0.3333, 0.5087], ["C", 0.0, 0.6667, 0.5087], ["C", 0.0, 0.1667, 0.5087], ["Si", 0.1667, 0.5, 0.469], ["Si", 0.3333, 0.8333, 0.469], ["Si", 0.1667, 1.0, 0.469], ["Si", 0.3333, 0.3333, 0.469], ["Si", 0.5, 0.6667, 0.469], ["Si", 0.5, 0.1667, 0.469], ["Si", 0.6667, 0.5, 0.469], ["Si", 0.8333, 0.8333, 0.469], ["Si", 0.6667, 1.0, 0.469], ["Si", 0.8333, 0.3333, 0.469], ["Si", 0.0, 0.6667, 0.469], ["Si", 0.0, 0.1667, 0.469], ["C", 0.1667, 0.6667, 0.4558], ["C", 0.3333, 0.0, 0.4558], ["C", 0.1667, 0.1667, 0.4558], ["C", 0.3333, 0.5, 0.4558], ["C", 0.5, 0.8333, 0.4558], ["C", 0.5, 0.3333, 0.4558], ["C", 0.6667, 0.6667, 0.4558], ["C", 0.8333, 0.0, 0.4558], ["C", 0.6667, 0.1667, 0.4558], ["C", 0.8333, 0.5, 0.4558], ["C", 0.0, 0.8333, 0.4558], ["C", 0.0, 0.3333, 0.4558], ["Si", 0.1667, 0.6667, 0.4162], ["Si", 0.3333, 0.0, 0.4162], ["Si", 0.1667, 0.1667, 0.4162], ["Si", 0.3333, 0.5, 0.4162], ["Si", 0.5, 0.8333, 0.4162], ["Si", 0.5, 0.3333, 0.4162], ["Si", 0.6667, 0.6667, 0.4162], ["Si", 0.8333, 0.0, 0.4162], ["Si", 0.6667, 0.1667, 0.4162], ["Si", 0.8333, 0.5, 0.4162], ["Si", 0.0, 0.8333, 0.4162], ["Si", 0.0, 0.3333, 0.4162], ["C", 1.0, 0.5, 0.4031], ["C", 0.1667, 0.8333, 0.4031], ["C", 0.0, 0.0, 0.4031], ["C", 0.1667, 0.3333, 0.4031], ["C", 0.3333, 0.6667, 0.4031], ["C", 0.3333, 0.1667, 0.4031], ["C", 0.5, 0.5, 0.4031], ["C", 0.6667, 0.8333, 0.4031], ["C", 0.5, 1.0, 0.4031], ["C", 0.6667, 0.3333, 0.4031], ["C", 0.8333, 0.6667, 0.4031], ["C", 0.8333, 0.1667, 0.4031], ["Si", 1.0, 0.5, 0.3634], ["Si", 0.1667, 0.8333, 0.3634], ["Si", 0.0, 0.0, 0.3634], ["Si", 0.1667, 0.3333, 0.3634], ["Si", 0.3333, 0.6667, 0.3634], ["Si", 0.3333, 0.1667, 0.3634], ["Si", 0.5, 0.5, 0.3634], ["Si", 0.6667, 0.8333, 0.3634], ["Si", 0.5, 1.0, 0.3634], ["Si", 0.6667, 0.3333, 0.3634], ["Si", 0.8333, 0.6667, 0.3634], ["Si", 0.8333, 0.1667, 0.3634], ["C", 0.1667, 0.6667, 0.3502], ["C", 0.3333, 0.0, 0.3502], ["C", 0.1667, 0.1667, 0.3502], ["C", 0.3333, 0.5, 0.3502], ["C", 0.5, 0.8333, 0.3502], ["C", 0.5, 0.3333, 0.3502], ["C", 0.6667, 0.6667, 0.3502], ["C", 0.8333, 0.0, 0.3502], ["C", 0.6667, 0.1667, 0.3502], ["C", 0.8333, 0.5, 0.3502], ["C", 0.0, 0.8333, 0.3502], ["C", 0.0, 0.3333, 0.3502], ["H", 0.1667, 0.6667, 0.3277], ["H", 0.3333, 0.0, 0.3277], ["H", 0.1667, 0.1667, 0.3277], ["H", 0.3333, 0.5, 0.3277], ["H", 0.5, 0.8333, 0.3277], ["H", 0.5, 0.3333, 0.3277], ["H", 0.6667, 0.6667, 0.3277], ["H", 0.8333, 0.0, 0.3277], ["H", 0.6667, 0.1667, 0.3277], ["H", 0.8333, 0.5, 0.3277], ["H", 0.0, 0.8333, 0.3277], ["H", 0.0, 0.3333, 0.3277], ["Si", 0.997, 0.5003, 0.9985], ["Si", 0.1669, 0.8337, 0.0019], ["Si", 0.0058, 0.0059, 0.9984], ["Si", 0.1665, 0.3331, 0.0006], ["Si", 0.3363, 0.6682, 0.9997], ["Si", 0.3346, 0.1655, 0.0037], ["Si", 0.4998, 0.4964, 0.9996], ["Si", 0.6721, 0.8352, 0.9961], ["Si", 0.4994, 0.9997, 0.0003], ["Si", 0.6641, 0.3309, 0.0], ["Si", 0.8333, 0.6677, 0.9997], ["Si", 0.8343, 0.1661, 0.9984], ["C", 0.1668, 0.6652, 0.0125], ["C", 0.3333, 0.9982, 0.0145], ["C", 0.1692, 0.1695, 0.0141], ["C", 0.3348, 0.5011, 0.0124], ["C", 0.5021, 0.8339, 0.0119], ["C", 0.5012, 0.3334, 0.014], ["C", 0.6658, 0.6652, 0.012], ["C", 0.8365, 0.0015, 0.0121], ["C", 0.6668, 0.166, 0.0125], ["C", 0.8323, 0.4993, 0.0126], ["C", 0.0003, 0.8345, 0.0126], ["C", 0.0003, 0.3353, 0.012], ["Si", 0.1664, 0.6658, 0.0527], ["Si", 0.3333, 0.9992, 0.0536], ["Si", 0.1662, 0.167, 0.0532], ["Si", 0.334, 0.5005, 0.0526], ["Si", 0.5009, 0.8335, 0.0521], ["Si", 0.5008, 0.3341, 0.0533], ["Si", 0.6663, 0.6666, 0.052], ["Si", 0.8337, 0.9999, 0.0518], ["Si", 0.6668, 0.1662, 0.0524], ["Si", 0.8332, 0.4995, 0.0525], ["Si", 0.9994, 0.8337, 0.0525], ["Si", 0.9997, 0.3335, 0.0523], ["C", 0.1667, 0.5, 0.0659], ["C", 0.3333, 0.8333, 0.0659], ["C", 0.1667, 1.0, 0.0659], ["C", 0.3333, 0.3333, 0.0659], ["C", 0.5, 0.6667, 0.0659], ["C", 0.5, 0.1667, 0.0659], ["C", 0.6667, 0.5, 0.0659], ["C", 0.8333, 0.8333, 0.0659], ["C", 0.6667, 1.0, 0.0659], ["C", 0.8333, 0.3333, 0.0659], ["C", 0.0, 0.6667, 0.0659], ["C", 0.0, 0.1667, 0.0659], ["Si", 0.1667, 0.5, 0.1056], ["Si", 0.3333, 0.8333, 0.1056], ["Si", 0.1667, 1.0, 0.1056], ["Si", 0.3333, 0.3333, 0.1056], ["Si", 0.5, 0.6667, 0.1056], ["Si", 0.5, 0.1667, 0.1056], ["Si", 0.6667, 0.5, 0.1056], ["Si", 0.8333, 0.8333, 0.1056], ["Si", 0.6667, 1.0, 0.1056], ["Si", 0.8333, 0.3333, 0.1056], ["Si", 0.0, 0.6667, 0.1056], ["Si", 0.0, 0.1667, 0.1056], ["C", 0.1667, 0.6667, 0.1188], ["C", 0.3333, 0.0, 0.1188], ["C", 0.1667, 0.1667, 0.1188], ["C", 0.3333, 0.5, 0.1188], ["C", 0.5, 0.8333, 0.1188], ["C", 0.5, 0.3333, 0.1188], ["C", 0.6667, 0.6667, 0.1188], ["C", 0.8333, 0.0, 0.1188], ["C", 0.6667, 0.1667, 0.1188], ["C", 0.8333, 0.5, 0.1188], ["C", 0.0, 0.8333, 0.1188], ["C", 0.0, 0.3333, 0.1188], ["Si", 0.1667, 0.6667, 0.1584], ["Si", 0.3333, 0.0, 0.1584], ["Si", 0.1667, 0.1667, 0.1584], ["Si", 0.3333, 0.5, 0.1584], ["Si", 0.5, 0.8333, 0.1584], ["Si", 0.5, 0.3333, 0.1584], ["Si", 0.6667, 0.6667, 0.1584], ["Si", 0.8333, 0.0, 0.1584], ["Si", 0.6667, 0.1667, 0.1584], ["Si", 0.8333, 0.5, 0.1584], ["Si", 0.0, 0.8333, 0.1584], ["Si", 0.0, 0.3333, 0.1584], ["C", 1.0, 0.5, 0.1715], ["C", 0.1667, 0.8333, 0.1715], ["C", 0.0, 0.0, 0.1715], ["C", 0.1667, 0.3333, 0.1715], ["C", 0.3333, 0.6667, 0.1715], ["C", 0.3333, 0.1667, 0.1715], ["C", 0.5, 0.5, 0.1715], ["C", 0.6667, 0.8333, 0.1715], ["C", 0.5, 1.0, 0.1715], ["C", 0.6667, 0.3333, 0.1715], ["C", 0.8333, 0.6667, 0.1715], ["C", 0.8333, 0.1667, 0.1715], ["Si", 1.0, 0.5, 0.2112], ["Si", 0.1667, 0.8333, 0.2112], ["Si", 0.0, 0.0, 0.2112], ["Si", 0.1667, 0.3333, 0.2112], ["Si", 0.3333, 0.6667, 0.2112], ["Si", 0.3333, 0.1667, 0.2112], ["Si", 0.5, 0.5, 0.2112], ["Si", 0.6667, 0.8333, 0.2112], ["Si", 0.5, 1.0, 0.2112], ["Si", 0.6667, 0.3333, 0.2112], ["Si", 0.8333, 0.6667, 0.2112], ["Si", 0.8333, 0.1667, 0.2112], ["C", 0.1667, 0.6667, 0.2244], ["C", 0.3333, 0.0, 0.2244], ["C", 0.1667, 0.1667, 0.2244], ["C", 0.3333, 0.5, 0.2244], ["C", 0.5, 0.8333, 0.2244], ["C", 0.5, 0.3333, 0.2244], ["C", 0.6667, 0.6667, 0.2244], ["C", 0.8333, 0.0, 0.2244], ["C", 0.6667, 0.1667, 0.2244], ["C", 0.8333, 0.5, 0.2244], ["C", 0.0, 0.8333, 0.2244], ["C", 0.0, 0.3333, 0.2244], ["H", 0.1667, 0.6667, 0.2468], ["H", 0.3333, 0.0, 0.2468], ["H", 0.1667, 0.1667, 0.2468], ["H", 0.3333, 0.5, 0.2468], ["H", 0.5, 0.8333, 0.2468], ["H", 0.5, 0.3333, 0.2468], ["H", 0.6667, 0.6667, 0.2468], ["H", 0.8333, 0.0, 0.2468], ["H", 0.6667, 0.1667, 0.2468], ["H", 0.8333, 0.5, 0.2468], ["H", 0.0, 0.8333, 0.2468], ["H", 0.0, 0.3333, 0.2468], ["O", 0.6447, 0.5606, 0.672], ["N", 0.7502, 0.1592, 0.849], ["Hf", 0.8567, 0.0498, 0.8607], ["Hf", 0.7451, 0.7353, 0.7019], ["O", 0.5987, 0.7822, 0.7857], ["Hf", 0.705, 0.4143, 0.7612], ["O", 0.1725, 0.3311, 0.9656], ["Sr", 0.8522, 0.9949, 0.7751], ["O", 0.3011, 0.3648, 0.8472], ["O", 0.1148, 0.4627, 0.8418], ["Sr", 0.0052, 0.8095, 0.6429], ["Sr", 0.3754, 0.0452, 0.7016], ["O", 0.2281, 0.4658, 0.7849], ["O", 0.8221, 0.1615, 0.6087], ["O", 0.2137, 0.804, 0.85], ["O", 0.8975, 0.7991, 0.791], ["O", 0.6688, 0.8362, 0.6092], ["N", 0.3138, 0.1677, 0.611], ["O", 0.8076, 0.6672, 0.6117], ["Hf", 0.2246, 0.2042, 0.88], ["O", 0.136, 0.6173, 0.7534], ["N", 0.7557, 0.9021, 0.8936], ["O", 0.3271, 0.6645, 0.9639], ["O", 0.7441, 0.5812, 0.7384], ["O", 0.1199, 0.3108, 0.7314], ["Hf", 0.5292, 0.8481, 0.6794], ["O", 0.7754, 0.6067, 0.9068], ["Hf", 0.0409, 0.4019, 0.7557], ["Hf", 0.6627, 0.7197, 0.8701], ["Sr", 0.148, 0.6493, 0.805], ["O", 0.0363, 0.0246, 0.9652], ["O", 0.3431, 0.1608, 0.969], ["N", 0.7362, 0.8444, 0.6665], ["Hf", 0.6964, 0.6891, 0.8052], ["O", 0.5117, 0.2605, 0.7447], ["O", 0.8278, 0.9302, 0.7271], ["O", 0.6629, 0.0588, 0.6633], ["Hf", 0.8265, 0.0258, 0.6392], ["Sr", 0.6143, 0.2339, 0.8836], ["O", 0.3882, 0.1608, 0.8565], ["O", 0.516, 0.678, 0.7111], ["Sr", 0.0128, 0.7556, 0.7429], ["Sr", 0.3736, 0.4032, 0.7552], ["O", 0.449, 0.6615, 0.6534], ["Hf", 0.4768, 0.3246, 0.8217], ["Hf", 0.3114, 0.2998, 0.9432], ["O", 0.1716, 0.3469, 0.6095], ["N", 0.9428, 0.2603, 0.7909], ["Hf", 0.7979, 0.4893, 0.9412], ["Sr", 0.9683, 0.5895, 0.8781], ["Hf", 0.1354, 0.317, 0.8158], ["Sr", 0.665, 0.0116, 0.9339], ["Sr", 0.7958, 0.1353, 0.7072], ["Sr", 0.0011, 0.3072, 0.9286], ["Sr", 0.515, 0.6533, 0.9323], ["Hf", 0.1677, 0.1891, 0.6331], ["Hf", 0.7977, 0.29, 0.8133], ["O", 0.1679, 0.8318, 0.6091], ["Sr", 0.8665, 0.3501, 0.6389], ["N", 0.3036, 0.3974, 0.9065], ["Hf", 0.3813, 0.0989, 0.7729], ["O", 0.2801, 0.18, 0.6717], ["O", 0.0343, 0.2013, 0.8841], ["N", 0.6763, 0.8334, 0.9613], ["Sr", 0.3865, 0.4551, 0.6808], ["O", 0.0274, 0.5245, 0.6098], ["O", 0.4781, 0.9588, 0.6073], ["N", 0.9912, 0.0113, 0.6145], ["N", 0.9923, 0.5132, 0.9608], ["O", 0.3443, 0.9071, 0.7897], ["O", 0.0168, 0.1098, 0.829], ["Hf", 0.6347, 0.6639, 0.636], ["O", 0.2288, 0.0074, 0.743], ["O", 0.8364, 0.3493, 0.7421], ["O", 0.4486, 0.0025, 0.9064], ["O", 0.3523, 0.8588, 0.669], ["O", 0.8367, 0.1767, 0.9646], ["O", 0.4554, 0.6774, 0.8728], ["O", 0.1811, 0.8359, 0.9666], ["O", 0.479, 0.4671, 0.9645], ["O", 0.5739, 0.4789, 0.7887], ["O", 0.1017, 0.9783, 0.8718], ["Sr", 0.1102, 0.9561, 0.8207], ["O", 0.484, 0.0025, 0.9656], ["Hf", 0.2631, 0.5065, 0.8753], ["Sr", 0.4756, 0.1254, 0.6372], ["N", 0.9891, 0.1759, 0.663], ["O", 0.8278, 0.3773, 0.9099], ["O", 0.8659, 0.4921, 0.7984], ["O", 0.8356, 0.662, 0.9652], ["O", 0.1632, 0.8177, 0.9145], ["Sr", 0.2911, 0.7129, 0.6254], ["Hf", 0.328, 0.0068, 0.9417], ["Hf", 0.1691, 0.6643, 0.9423], ["O", 0.1572, 0.5634, 0.9045], ["O", 0.9578, 0.7968, 0.696], ["O", 0.4952, 0.5151, 0.6092], ["N", 0.291, 0.1349, 0.9144], ["N", 0.5858, 0.2251, 0.8013], ["Hf", 0.2668, 0.9465, 0.8805], ["O", 0.6335, 0.5416, 0.8422], ["Sr", 0.0676, 0.0773, 0.7032], ["O", 0.5369, 0.9575, 0.7166], ["Sr", 0.905, 0.8607, 0.9308], ["Sr", 0.5248, 0.9289, 0.8248], ["Sr", 0.4253, 0.7669, 0.7495], ["N", 0.3003, 0.2081, 0.7961], ["N", 0.7322, 0.8465, 0.837], ["O", 0.6572, 0.3349, 0.9651], ["O", 0.6686, 0.3224, 0.6108]]}, "definitions": "The barrier for holes is the channel's valence edge less the insulator's, and that for electrons is the insulator's conduction edge less the channel's. By our own rule, the glass's valence edge passes over one filled level for every 20 anions, which in oxides usually puts it 0.2 to 0.7 eV under the highest, and with nitrogen can put it further. Its conduction edge passes over up to as many empty levels that are spread over fewer than ten atoms.", "run_times": ["r²SCAN and HSE06 on the channel's crystal (8 atoms): 8 s on 16 vCPUs (Intel Xeon).", "melt, quench and vibrations of the glass with PET-MAD, 6 runs (104 atoms): 900 to 2,982 s each on 4 vCPUs (AMD EPYC, Intel Xeon).", "r²SCAN relaxation of the glass in the DFT code, 6 runs (104 atoms): 321 to 3,082 s each on 16 vCPUs (AMD EPYC, Intel Xeon).", "levels of the glass in the DFT code, once with HSE06 and twice with dielectric-dependent PBE0, 6 runs (104 atoms): 497 to 1,099 s each on 16 vCPUs (AMD EPYC, Intel Xeon).", "melt and quench of the insulator on the channel with PET-MAD, 10 runs (278 atoms): 1,179 to 1,968 s each on 16 vCPUs (AMD EPYC).", "r²SCAN relaxation of the stack in the DFT code, 10 runs (374 atoms): 199 to 702 s each on 16 vCPUs (AMD EPYC, Intel Xeon)."]}